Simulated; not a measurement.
{"formula": "MnRh4Ga5", "space_group": "P4/mmm", "property": "electric field gradients and quadrupole couplings", "method": {"name": "r²SCAN", "program": "dft", "known_error": "In our tests on 74 crystals, none a known magnet or with a U, 83 quadrupole couplings lay typically 10% from the measured ones, but small ones can be far off, and in four salts with nearly degenerate d orbitals Fe's Mössbauer splittings were mostly 1.6 to 3 times too large."}, "notes": ["The gradients are for atoms at rest. Vzz is the tensor's principal value of largest size. A coupling is the size of eQVzz/h, for the isotope's tabulated quadrupole moment Q (Stone, IAEA, INDC(NDS)-0833, 2021). A site's number counts its element's sites in the structure's order.", "The gradients are those of the magnetic state, whose order, uneven filling of the orbitals or slight distortion can give a site a gradient or an asymmetry that the structure's symmetry forbids. Where it makes a site's atoms differ, the largest is given. An NQR line leaves out the hyperfine field of that order, which would split it.", "The remaining notes are on the crystal's structure and ground state.", "r²SCAN can give a metal moments that are too large, or that the real one lacks, and can choose the wrong order."], "caution": "Some of these results are doubtful; see the notes after them.", "structure": {"cell": {"a": 2.966, "c": 15.515}, "sites": [["Mn", "1a", 0, 0, 0], ["Rh", "2g", 0, 0, 0.2062], ["Rh", "2g", 0, 0, 0.4025], ["Ga", "1d", 0.5, 0.5, 0.5], ["Ga", "2h", 0.5, 0.5, 0.1048], ["Ga", "2h", 0.5, 0.5, 0.3025]], "relaxed_in": "r²SCAN", "starting_structure": "a calculated one from the Alexandria database"}, "values": {"sites": {"Mn": {"Vzz_1e21_V_per_m2": 2.95, "asymmetry": 0.0, "isotope": "55Mn", "quadrupole_coupling_size_MHz": 23.5, "highest_NQR_line_MHz": 7.06}, "Rh1": {"Vzz_1e21_V_per_m2": 1.77, "asymmetry": 0.0}, "Rh2": {"Vzz_1e21_V_per_m2": 1.28, "asymmetry": 0.0}, "Ga1": {"Vzz_1e21_V_per_m2": -0.18, "asymmetry": 0.0, "Vzz_axis": "along c", "isotope": "69Ga", "quadrupole_coupling_size_MHz": 0.764, "highest_NQR_line_MHz": 0.382}, "Ga2": {"Vzz_1e21_V_per_m2": -1.69, "asymmetry": 0.0, "Vzz_axis": "along c", "isotope": "69Ga", "quadrupole_coupling_size_MHz": 7.01, "highest_NQR_line_MHz": 3.5}, "Ga3": {"Vzz_1e21_V_per_m2": -0.39, "asymmetry": 0.0, "Vzz_axis": "along c", "isotope": "69Ga", "quadrupole_coupling_size_MHz": 1.63, "highest_NQR_line_MHz": 0.815}}}, "ground_state": {"method": "r²SCAN", "program": "dft", "energy_above_hull_meV_per_atom": 38, "magnetic_order": "ferromagnetic", "kind_of_order_is_decided_in_this_method": false}, "notes_on_the_results": {"notes": ["By Löwdin's projections, Ga1's p orbital along the axis of Vzz holds 0.72 electrons, and the two across it 0.72 each on average; Ga2's p orbital along the axis of Vzz holds 0.81 electrons, and the two across it 0.77 each on average; Ga3's p orbital along the axis of Vzz holds 0.72 electrons, and the two across it 0.72 each on average. These counts move charge from anions to cations, so they compare only between sites with like neighbours, and to about 0.03 electron. In our tests an imbalance of under 0.2 electron followed the gradient poorly.", "At Mn, Rh1 and Rh2, a coarser mesh of k-points may change the gradient by up to a quarter, or by 0.04 × 10²¹ V/m² where it is small.", "The remaining notes are on the crystal's structure and ground state.", "The magnetic order is undecided, since the lowest states are too close to rank with confidence."]}, "run_times": {"this_property": ["r²SCAN single point with electric field gradients, 2 runs (10 atoms, spin-polarised): 50 s (1,350 k-points) and 69 s (2,904 k-points) on 16 vCPUs (AMD EPYC).", "r²SCAN single point (10 atoms, 676 k-points, spin-polarised): 28 s on 16 vCPUs (AMD EPYC).", "Together these used 39 vCPU-minutes."]}}